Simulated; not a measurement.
{"formula": "La2MgPt2", "space_group": "P4/mbm", "property": "Bader charges", "method": {"name": "r²SCAN, with Bader's analysis of the density", "program": "our DFT code", "known_error": "In our tests on over 100 crystals, our DFT code's and VASP's mean charges of an element differed by 0.01 e in the median, and by about 0.3 e at most, in perchlorates, where our DFT code's match a calculation with all the electrons."}, "notes": ["A Bader charge is not an oxidation state: in a salt it's usually smaller, and in an alloy it also counts how the atoms share the space.", "Our own script averages the atoms' charges, and gives any maximum of the density on a bond between two like atoms of a non-metal or metalloid to those atoms.", "Electrons between the atoms, as in an electride, count as an atom's unless the density has a maximum there.", "The values leave out spin–orbit coupling."], "values": {"mean_charges_e": {"La": 1.45, "Mg": 0.92, "Pt": -1.91}, "mean_basin_volumes_Å3": {"La": 22.3, "Mg": 14.7, "Pt": 32.4}}, "structure": {"cell": {"a": 7.857, "c": 4.016}, "sites": [["La", "4g", 0.1678, 0.6678, 0], ["Mg", "2b", 0, 0, 0.5], ["Pt", "4h", 0.3636, 0.8636, 0.5]], "relaxed_in": "r²SCAN", "starting_structure": "a calculated one from the Open Quantum Materials Database"}, "ground_state": {"method": "r²SCAN", "program": "our DFT code", "energy_above_hull_meV_per_atom": 31, "magnetic_order": "none"}, "run_times": {"this_property": ["Our DFT code, r²SCAN single point with Bader charges (10 atoms, 350 k-points): 28 s on 4 vCPUs (AMD EPYC)."]}}